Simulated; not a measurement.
{"formula": "C6H6ClN", "space_group": "P2_1/c", "property": "effective masses", "method": {"name": "r²SCAN+rVV10 without spin–orbit coupling or phonons, as the bare bands' conductivity masses, averaged over each edge's carriers at 300 K", "program": "The DFT code and BoltzTraP2 26.3.1"}, "notes": ["A carrier's mass is the harmonic mean over directions.", "The distance to the next band is the least at one k-point, among the states within 0.1 eV of the edge.", "Coordinates of k are in the reciprocal axes of the conventional cell.", "The remaining notes are on the crystal's structure and ground state.", "In a crystal of molecules, the gap in r²SCAN+rVV10 was typically 35 to 45% narrower than by G₀W₀ in our tests."], "caution": "Some of these results are doubtful; see the notes after them.", "structure": {"cell": {"a": 6.49, "b": 9.902, "c": 8.871, "beta": 93.55}, "sites": [["C", "4e", 0.0136, 0.1706, 0.0667], ["C", "4e", 0.057, 0.0312, 0.2859], ["C", "4e", 0.1412, 0.119, 0.1842], ["C", "4e", 0.1514, 0.499, 0.235], ["C", "4e", 0.1931, 0.632, 0.4454], ["C", "4e", 0.3359, 0.6828, 0.5709], ["H", "4e", 0.0738, 0.2379, -0.0165], ["H", "4e", 0.1515, 0.5132, 0.878], ["H", "4e", 0.2223, 0.0701, 0.6584], ["H", "4e", 0.2547, 0.7204, 0.666], ["H", "4e", 0.3039, 0.1449, 0.1949], ["H", "4e", 0.4509, 0.6071, 0.6064], ["N", "4e", 0.2754, 0.5478, 0.3473], ["Cl", "4e", 0.4802, 0.6733, 1.0047]], "relaxed_in": "r²SCAN+rVV10", "starting_structure": "a measured one from the Crystallography Open Database"}, "values": {"electron_mass_mₑ": 7.4, "electron_masses_by_direction_mₑ": {"along b": 5.2, "at 17° from [101]": 5.6, "along [10−1]": 29}, "electron_density_of_states_mass_mₑ": 14, "effective_density_of_conduction_states_at_300_K_per_cm3": 1.3e+21, "conduction_bottom_at": "near k = (0.32, 0.41, 0.37)", "distance_to_the_next_conduction_band_eV": 0.0, "hole_mass_mₑ": 5.2, "hole_masses_by_direction_mₑ": {"normal to the bc plane": 2.0, "along c": 22, "along b": 24}, "hole_density_of_states_mass_mₑ": 8.3, "effective_density_of_valence_states_at_300_K_per_cm3": 6e+20, "valence_top_at": "zone-boundary point k = (0.5, 0, 0)", "distance_to_the_next_valence_band_eV": 0.0}, "ground_state": {"method": "r²SCAN+rVV10", "program": "dft", "energy_above_hull_meV_per_atom": 283, "magnetic_order": "none"}, "notes_on_the_results": {"notes": ["HSE06 puts the valence top at zone-boundary point k = (0.5, 0, −0.5), so the holes' masses may differ from these.", "A check of the slopes at some points suggests that the interpolation makes the electrons about 9% too heavy.", "The remaining notes are on the crystal's structure and ground state.", "Its volume ends 7% smaller than in the measured structure from which it began. The calculation leaves out thermal and zero-point expansion.", "Another structure of this formula, a measured one (COD 1520159) in space group Pnma, made of separate C₆H₆NCl molecules whose atoms are bonded differently, lies 31 meV per atom below the crystal."], "on_the_method": {"known_error": "We have no test on crystals of molecules or on bands as narrow as its electrons' and holes', whose masses depend strongly on the functional, and whose real carriers often hop as small polarons."}}, "run_times": {"this_property": ["r²SCAN+rVV10 single point with band energies, 7 runs (56 atoms, 20 k-points): from 6 s (bands at 12 k-points) to 55 s (bands at 255 k-points) on 16 vCPUs, summing to 2.6 min.", "BoltzTraP2, band interpolation and Boltzmann transport (56 atoms, 12 bands, 529 irreducible k-points): 19 s on 4 vCPUs (Intel Xeon).", "Together these used 43 vCPU-minutes."]}}